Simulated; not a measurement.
{"formula": "Na2Cr2PaS6", "space_group": "C2/m", "property": "relaxed structure and formation energy", "method": {"name": "r²SCAN", "program": "dft", "known_error": "On compounds of Pa to Cm in our tests, with or without rVV10, it missed over 50 measured formation enthalpies by 0.07 to 0.08 eV per atom and 147 volumes by 2.2% on average. Its competing phases and elements may have used any of our builds. Put on one zero, their energies agreed within 0.13 meV per atom in nine of ten, but about one magnetic run in fifty ended in another state."}, "notes": ["A learned potential took the relaxation's first steps, and DFT finished it. No distortion of lower symmetry was looked for, except any that an order of spins or orbitals brings, so the crystal may be unstable against one.", "The values with spin–orbit coupling rest on a further run, with no atom moved and the spins started along c. All the others leave it out. With Pa to Cm we haven't tested the coupling's effect on the formation energy against measurement, and it can differ much between functionals and between programs.", "The hull is built from a list of measured and predicted phases of these elements, in the same method. Most of those were relaxed by a learned potential and then loosely by DFT, which in a few left the potential's cell as it was.", "In our tests the cohesive energies of 22 transition metals missed by 0.4 eV per atom on average, and a compound carries its elements' errors in proportion.", "In our tests the cohesive energies of Th to Cm missed by up to 1 eV per atom.", "The states at the Fermi level are averaged over about 0.1 eV.", "A label such as S1 counts that element's sites, in the structure's order.", "Our list of phases has no other structure of this formula, so none was compared.", "Few compounds of Pa have been made, so a missing competing phase is likelier than usual.", "A partly filled 5f shell has several states in r²SCAN, and a calculation can end in one that is up to 0.1 eV per atom above the lowest, with another gap and another ranking of the magnetic orders.", "The moments on protactinium are the spins alone, without the orbital moment, which opposes the spin and is usually as large or larger. The real moments on protactinium, and their order, may be quite different, or they may vanish.", "Protactinium has no stable isotope, so this crystal is radioactive.", "r²SCAN puts the filled 5f levels of protactinium too high and the empty ones too low, which can close a gap, and then makes its magnetic order unreliable.", "Without a U, r²SCAN can turn an insulating sulfide or selenide with moments into a metal, as r²SCAN did GaV₄S₈ in our tests, though most such metals had no gap in HSE06 either.", "r²SCAN can give a metal moments that are too large, or that the real one lacks, and can choose the wrong order."], "caution": "Some of these results are doubtful; see the notes after them.", "values": {"formation_energy_eV_per_atom": -1.423, "energy_above_hull_meV_per_atom": 27, "cohesive_energy_eV_per_atom": 4.44, "band_gap_eV": 0.0, "states_at_fermi_level_per_eV_per_atom": 0.39, "unenhanced_sommerfeld_coefficient_mJ_per_K2_per_mol_of_atoms": 0.91, "density_g_per_cm3": 4.05, "volume_Å3_per_atom": 21.38, "magnetic_order": "ferromagnetic", "kind_of_order_is_decided_in_this_method": false, "net_moment_μB_per_formula_unit": 7.0, "formation_energy_with_spin_orbit_eV_per_atom": -1.429, "band_gap_with_spin_orbit_eV": 0.0, "states_at_fermi_level_with_spin_orbit_per_eV_per_atom": 0.4, "dimensions_of_bonding": 3, "is_polar": false, "nearest_neighbours_Å": {"Cr–S": 2.46, "Pa–S": 2.66, "Na–S": 2.81}, "neighbours": {"Na": "6 S (2 at 2.81, 2 at 2.91 and 2 at 2.93 Å) [NaS₆ octahedron, angles 76 to 104°]", "Cr": "6 S (2 at 2.46, 2 at 2.48 and 2 at 2.52 Å) [CrS₆ octahedron, angles 85 to 93°]", "Pa": "6 S (4 at 2.66 and 2 at 2.67 Å) [PaS₆ octahedron, angles 84 to 96°]", "S1": "2 Cr at 2.48 Å, 1 Pa at 2.67 Å and 2 Na at 2.93 Å", "S2": "2 Cr at 2.46 and 2.52 Å, 1 Pa at 2.66 Å and 2 Na at 2.81 and 2.91 Å"}, "shortest_distances_of_other_pairs_Å": {"Na–Na": 3.62, "Cr–Pa": 3.66, "Cr–Cr": 3.66, "Na–Cr": 3.97, "Na–Pa": 3.97}, "lowest_mixture_of_other_formulas": [{"formula": "NaCrS2", "space_group": "R-3m", "share_of_atoms": 0.691, "formation_energy_eV_per_atom": -1.269, "structure_is_from": "the Materials Project"}, {"formula": "CrPa8S17", "space_group": "C2/m", "share_of_atoms": 0.236, "formation_energy_eV_per_atom": -1.862, "structure_is_by_analogy": true}, {"formula": "NaPa2S5", "space_group": "P2_1/c", "share_of_atoms": 0.073, "formation_energy_eV_per_atom": -1.835, "structure_is_by_analogy": true}], "energy_above_that_mixture_meV_per_atom": 27}, "structure": {"cell": {"a": 6.329, "b": 11.037, "c": 7.063, "beta": 107.53}, "sites": [["Na", "4g", 0, 0.1642, 0], ["Cr", "4h", 0, 0.3341, 0.5], ["Pa", "2c", 0, 0, 0.5], ["S", "4i", 0.2877, 0, 0.2911], ["S", "8j", 0.2408, 0.1793, 0.7082]], "relaxed_in": "r²SCAN", "before_relaxation": {"source": "a calculated one from the Alexandria database", "space_group": "C2/m", "cell": {"a": 6.295, "b": 11.027, "c": 7.131, "beta": 107.05}, "sites": [["Na", "4g", 0, 0.1635, 0], ["Cr", "4h", 0, 0.3333, 0.5], ["Pa", "2c", 0, 0, 0.5], ["S", "4i", 0.2905, 0, 0.2932], ["S", "8j", 0.2426, 0.1797, 0.7058]]}}, "notes_on_the_results": {"notes": ["Through its 6 S, Na shares edges with 3 Na, 4 Cr and 2 Pa, and corners with 4 Cr and 2 Pa. Through its 6 S, Cr shares edges with 4 Na, 3 Cr and 3 Pa, and corners with 4 Na. Through its 6 S, Pa shares edges with 4 Na and 6 Cr, and corners with 4 Na.", "The formation energy is relative to bcc Na, antiferromagnetic bcc Cr, tetragonal Pa and orthorhombic S₈.", "The magnetic order is undecided, since the lowest states are too close to rank with confidence."]}, "run_times": {"relaxation_and_ground_state": ["The learned potential PET-OMat, first guess at the structure, which DFT may not use (11 atoms): 11 s on 4 vCPUs (AMD EPYC).", "r²SCAN single point (11 atoms, 45 k-points, spin-polarised): 18 s on 4 vCPUs (Intel Xeon).", "r²SCAN single point, 25 runs (spin-polarised): from 8 s (11 atoms, 240 k-points, light settings) to 2.0 min (44 atoms, 60 k-points, light settings) on 16 vCPUs, summing to 13 min.", "r²SCAN relaxation (11 atoms, 180 k-points, spin-polarised, 6 steps): 21 s on 16 vCPUs (Intel Xeon).", "r²SCAN single point with band energies, 2 runs (11 atoms, 450 k-points, spin-polarised): 16 s (bands at 10 k-points) and 35 s (bands at 257 k-points) on 16 vCPUs.", "r²SCAN single point with density of states (11 atoms, 100 k-points, 800-point k-mesh for the density of states, spin-polarised): 56 s on 16 vCPUs (Intel Xeon).", "r²SCAN+SOC single point with density of states (11 atoms, 100 k-points, 800-point k-mesh for the density of states): 5.4 min on 16 vCPUs (Intel Xeon).", "Together these used 5.5 vCPU-hours."]}}